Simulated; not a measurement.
{"formula": "Ba2Cu2Cd2S5", "space_group": "C2/m", "property": "point defect", "of": {"defect": "Ho on Cd's site"}, "method": {"name": "r²SCAN supercell at one k-point, searched from several starting structures in PBEsol, corrected for its size, and set against HSE06's band edges, with the 4f electrons of Ho held in the core, as many as Ho³⁺ has", "program": "VASP 6.6.1, with our DFT code for the band edges and the permittivity, and pydefect 0.10.1 for the correction", "known_error": "This sort of defect wasn't checked systematically, but donors' levels deeper than 0.1 eV were 0.4 eV from measured ones on average, and anion vacancies' 0.6 eV; any level at which the 4f shell of Ho gains or loses an electron is missing, and so is any charge that needs one; formation energies were 0.5 eV off for Schottky and Frenkel pairs, nearly all in halides, and a like calculation of neutral oxygen vacancies was 0.8 eV off."}, "notes": ["Charges from +1 to −3 were calculated, in a supercell of 55 atoms whose images lie 10.1 Å apart. There, at one mean-value k-point, away from Γ, VASP relaxed 19 defect structures with PBEsol, and then, with r²SCAN, the best at each charge that the defect held. A relaxation stops, often at its first step in the second functional, once it is predicted to gain under 4 meV more in the first or 8 meV in the second, and that gain is counted. One that runs out of steps may have up to 50 meV left. The size correction (after Kumagai and Oba) uses a static permittivity of 11.6 to 19.9 by axis.", "This Ho has its usual valence at a charge of +1, so at −1 and −3 the last electrons may be trapped on the host's atoms beside it. Only the nearest neighbours are listed, so longer bonds may be left out.", "The remaining notes are on the crystal's structure and ground state.", "r²SCAN puts Cu's and Ag's filled d levels too high, so such a compound's gap is typically 0.6 to 1.1 eV too narrow, and can close."], "caution": "Some of these results are doubtful; see the notes after them.", "values": {"stable_charges": null, "transition_levels": null, "formation_energy_with_fermi_level_at_valence_band_top_eV": null, "formation_energy_with_fermi_level_in_mid_gap_eV": null}, "structure": {"cell": {"a": 14.717, "b": 4.102, "c": 9.204, "beta": 113.58}, "sites": [["Ba", "4i", 0.3298, 0, 0.8038], ["Cu", "4i", 0.3759, 0, 0.4533], ["Cd", "4i", 0.0503, 0, 0.7572], ["S", "2a", 0, 0, 0], ["S", "4i", 0.1285, 0, 0.4409], ["S", "4i", 0.3369, 0, 0.1852]], "relaxed_in": "r²SCAN", "starting_structure": "a calculated one from the Open Quantum Materials Database"}, "ground_state": {"method": "r²SCAN", "program": "our DFT code", "energy_above_hull_meV_per_atom": 9, "magnetic_order": "none"}, "notes_on_the_results": {"notes": ["The band edges are HSE06's, by our DFT code, 2.2 eV apart. Aligned by the mean electrostatic potential, HSE06's valence-band top lies 0.61 eV below r²SCAN's, and its conduction-band bottom 0.09 eV above r²SCAN's, whose gap is 1.49 eV with the supercell's settings. Unless it is said below, a deep level stays put while those edges move, so its depth changes by that edge's shift.", "The defect's levels aren't settled, since at a charge of −3 the whole cell rearranged. Started from the same rearrangement, the perfect supercell gains nothing that matters in PBEsol, so the rearrangement is the defect's own, and reaches too far for this cell.", "The study goes on without counting those runs of the defect, so none of the numbers below is settled. As the Fermi level rises through the gap, the defect's charge goes from +1 to −1, then −3. (+1/−1) isn't settled: at a charge of 0, the search for a trapped electron found only one that has at most a quarter of its orbital on any one atom, and whose depth this method can't give. Such a carrier can still be a small polaron that one atom shares with its neighbours. By r²SCAN or r²SCAN+rVV10, with the self-interaction taken out, most that we examined had over two thirds of their orbital on seven atoms. Whatever that state's energy, the charges +1 and −1 cross 1.57 eV above the valence-band top and 0.63 eV below the conduction-band bottom, so the donor level is at least that deep. The charge of −1 may not be stable at all, since the state at a charge of 0 may lie lower. (−1/−3) lies 2.14 eV above the valence-band top and 0.05 eV below the conduction-band bottom. It takes more than one electron at once (negative U), and there the charge −2 lies 0.22 eV higher.", "At a charge of +1, it has 5 S at 2.60 to 2.92 Å and 2 Cu at 3.11 Å, where Cd had 4 S at 2.53 to 2.62 Å and 2 Cu at 3.29 Å, and lies 0.3 Å off the site. At a charge of −1, it has 5 S at 2.61 to 2.92 Å and 3 Cu at 2.90 to 3.14 Å, where Cd had 4 S at 2.53 to 2.62 Å and 1 Cu at 3.29 Å, and lies 0.4 Å off the site. At a charge of −3, it has 5 S at 2.67 to 3.01 Å and 4 Cu at 2.91 to 3.09 Å, where Cd had 4 S at 2.53 to 2.62 Å, and lies 0.4 Å off the site.", "Formation energy, not settled: 1.37 eV with the Fermi level in mid-gap (0.27 eV at the valence-band top and 1.11 eV at the conduction-band bottom), under the conditions of growth that favour the defect most, with chemical potentials, counted from the elements at 0 K, of −5.60 eV for Ho and −0.89 eV for Cd, in equilibrium with elemental Cu, solid CdS from the Materials Project, solid Ba₂CdS₃ from the Materials Project, solid BaCu₃S₃ from Alexandria and solid BaHoCuS₃ (structure by analogy). These energies put the crystal 9 meV per atom above its competing phases of other formulas, which is within the functional's error, so it is taken as level with them, which narrows the chemical potentials' range or fixes them.", "At a charge of −3 the defect can capture a hole from the valence-band top, which frees 1.92 eV. Its luminescence isn't settled, since its levels aren't, so these numbers are only for information. The atoms then move, by 4.8 amu^½ Å in mass-weighted distance, and give 0.47 eV to phonons, so the emission peaks at 1.46 eV. Of that relaxation, 0.14 eV is the correction for the cell's size, mostly for the ions' polarisation beyond it. The motion and its forces are only those within the cell. By the forces that set off that motion, the phonons' mean energy is 18 meV, and so the Huang–Rhys factor is 26. That makes the band 0.22 eV wide at half its height in the cold, and 0.37 eV at 300 K. The two states' parabolas cross 1.1 eV up, which is the classical barrier to capture without light. Any error in HSE06's gap passes into these energies. This capture is at the level (−2/−3), 1.92 eV above the valence-band top and 0.27 eV below the conduction-band bottom. That isn't among the levels above, since the state at a charge of −2 misses being stable by 0.22 eV where it comes nearest. In that state, with one unpaired electron and 66% of the atoms' spin on two Cu, two S and one Ho, it has 5 S at 2.65 to 2.96 Å and 4 Cu at 2.92 to 3.17 Å, where Cd had 4 S at 2.53 to 2.62 Å, and lies 0.4 Å off the site.", "At a charge of −3 at least one starting structure didn't settle, or rearranged the whole cell, and is left out. The 4f electrons of Ho are held in the core, so any band edge, level or trapping that they would bring is left out. That near the conduction-band bottom, and at so high a charge, (−1/−3) may not lie in the gap at all, given the error of the correction for the cell's size.", "These further numbers aren't settled. A state at a charge of 0 isn't counted, since a carrier might trap itself more deeply. Another state at a charge of −3 isn't counted, since the whole cell rearranged. If they are counted, then by r²SCAN's own states, at +1, 0, −1, −2 and −3, the metastable (+1/0) lies 0.36 eV below the conduction-band bottom, and (−1/−3) lies 0.16 eV below the conduction-band bottom. At a charge of 0 the search for a trapped electron found one that is bound by 0.64 eV, but only 18% of it lies on its leading atom. The distortion that traps the electron costs 0.81 eV, so that its light would peak at 0.74 eV."]}, "run_times": {"this_property": ["Our DFT code, r²SCAN single point (11 atoms, 36 k-points): 12 s on 4 vCPUs (Intel Xeon).", "Our DFT code, HSE06 single point with band energies (11 atoms, 60 k-points, bands at 5 k-points): 3.1 min on 16 vCPUs (Intel Xeon).", "Our DFT code, r²SCAN single point with band energies (11 atoms, 108 k-points, bands at 4 k-points): 21 s on 4 vCPUs (Intel Xeon).", "Our DFT code, r²SCAN DFPT Γ-point phonons, permittivity and Born charges with their ground state (11 atoms, 108 k-points, further k-points of its own for the field's response): 80 s on 16 vCPUs (AMD EPYC).", "pydefect, finite-size charge corrections, 32 runs: 2 to 5 s each on 4 vCPUs, summing to 81 s.", "Its runs, timed or not, include those on the perfect crystal, and any on an element, but not those behind its hull of competing phases."]}}